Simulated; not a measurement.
{"formula": "Ca3La5Se8", "space_group": "R-3m", "property": "electric field gradients and quadrupole couplings", "method": {"name": "r²SCAN+rVV10", "program": "dft", "known_error": "In our tests on 74 crystals, 83 quadrupole couplings of various elements lay typically 10% from the measured ones, and within 25% four times in five, though small ones can be far off."}, "notes": ["The gradients are for atoms at rest. Vzz is the tensor's principal value of largest size. A coupling is the size of eQVzz/h, for the isotope's tabulated quadrupole moment Q (Stone, IAEA, INDC(NDS)-0833, 2021). A site's number counts its element's sites in the structure's order."], "caution": "Some of these results are doubtful; see the notes after them.", "values": {"sites": {"Ca": {"Vzz_1e21_V_per_m2": -0.13, "asymmetry": 0.72, "isotope": "43Ca", "quadrupole_coupling_size_MHz": 0.129, "highest_NQR_line_MHz": 0.026}, "La1": {"Vzz_1e21_V_per_m2": -1.94, "asymmetry": 0.0, "Vzz_axis": "along c", "isotope": "139La", "quadrupole_coupling_size_MHz": 9.67, "highest_NQR_line_MHz": 2.07}, "La2": {"Vzz_1e21_V_per_m2": 0.48, "asymmetry": 0.0, "Vzz_axis": "along c", "isotope": "139La", "quadrupole_coupling_size_MHz": 2.37, "highest_NQR_line_MHz": 0.509}, "La3": {"Vzz_1e21_V_per_m2": -1.04, "asymmetry": 0.56, "Vzz_axis": "along c", "isotope": "139La", "quadrupole_coupling_size_MHz": 5.18, "highest_NQR_line_MHz": 1.07}, "Se1": {"Vzz_1e21_V_per_m2": -0.2, "asymmetry": 0.0}, "Se2": {"Vzz_1e21_V_per_m2": -2.52, "asymmetry": 0.06}}}, "structure": {"cell": {"a": 8.467, "c": 21.058}, "sites": [["Ca", "9d", 0.5, 0, 0.5], ["La", "3a", 0, 0, 0], ["La", "3b", 0, 0, 0.5], ["La", "9e", 0.5, 0, 0], ["Se", "6c", 0, 0, 0.2457], ["Se", "18h", 0.1634, 0.8366, 0.0866]], "relaxed_in": "r²SCAN+rVV10", "starting_structure": "a calculated one from the Alexandria database"}, "ground_state": {"method": "r²SCAN+rVV10", "program": "dft", "energy_above_hull_meV_per_atom": 44, "magnetic_order": "none"}, "notes_on_the_results": {"notes": ["At La2, a coarser mesh of k-points changes the gradient by 6%.", "At Ca, Se1 and Se2, a coarser mesh of k-points may change the gradient by up to a quarter, or by 0.04 × 10²¹ V/m² where it is small."]}, "run_times": {"this_property": ["r²SCAN+rVV10 single point with electric field gradients, 2 runs (16 atoms): 10 s (6×6×6 k-mesh) and 28 s (432 k-points) on 16 vCPUs."]}}